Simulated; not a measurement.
{"formula": "AuTeSe", "space_group": "P3m1", "property": "Mössbauer parameters", "of": {"nucleus": "197Au"}, "method": {"name": "r²SCAN+rVV10", "program": "dft", "known_error": "Those of linear gold(I) were 11 to 38% too small, and those of square-planar gold(III) up to 1.9 mm/s off, most of all where the measured one is near zero."}, "notes": ["Spin–orbit coupling is left out, which can move the gradients at and beside Au and Te. In our tests it moved some heavy elements' by next to nothing, and Bi's in Bi₂Se₃ by over half."], "structure": {"cell": {"a": 4.03, "c": 4.93}, "sites": [["Au", "1a", 0, 0, 0], ["Te", "1b", "1/3", "2/3", 0.3056], ["Se", "1c", "2/3", "1/3", 0.7201]], "relaxed_in": "r²SCAN+rVV10", "starting_structure": "a calculated one from the Alexandria database"}, "values": {"sites": {"Au": {"isomer_shift_mm_per_s": null, "quadrupole_splitting_mm_per_s": 0.44, "Vzz_1e21_V_per_m2": 4.17, "asymmetry": 0, "Vzz_axis": "along c"}}}, "ground_state": {"method": "r²SCAN+rVV10", "program": "dft", "energy_above_hull_meV_per_atom": 72, "magnetic_order": "none"}, "notes_on_the_results": {"notes": ["The parameters are for atoms at rest. Velocities are for the γ ray of 77.3 keV. The splitting has the sign of eQVzz, for the ground level's tabulated quadrupole moment Q of +547 mb (Stone, IAEA, INDC(NDS)-0833, 2021).", "At Au the isomer shift comes out as +1.19 mm/s.", "By Löwdin's projections in the DFT code, Au's d orbitals hold 9.54 electrons, and dxy + dx²−y² − (dxz + dyz)/2 − dz² is −0.02, with z along the axis of Vzz. These counts move charge from anions to cations, so they compare only between sites with like neighbours, and to about 0.03 electron. A positive imbalance makes Vzz more positive, but uneven p orbitals, which aren't counted, often outweigh it.", "The isomer shift is against a source in Pt, from the density at the nucleus by a straight line that is fitted to the measured shifts of 12 sites. It misses those by nearly a fifth of their range, so the shift isn't given as a value."]}, "run_times": {"this_property": ["r²SCAN+rVV10 single point with electric field gradients (3 atoms, 17,664 k-points): 2.1 min on 4 vCPUs (Intel Xeon).", "r²SCAN+rVV10 single point with electric field gradients on a coarser k-mesh as a check (3 atoms, 6,174 k-points): 80 s on 4 vCPUs (Intel Xeon).", "r²SCAN+rVV10 single point (3 atoms, 3,888 k-points): 57 s on 4 vCPUs (Intel Xeon).", "Together these used 18 vCPU-minutes."]}}